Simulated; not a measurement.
{"title": "The residual resistivity of PtAl2 (fluorite) with a long-range order of 0.74", "composition, at.%": {"Al": 66.7, "Pt": 33.3}, "the perfect crystal": "PtAl2 (fluorite), Fm-3m (225)", "series": ["The residual resistivity of PtAl2 (fluorite) as it loses its order", "The residual resistivity of aluminides with a long-range order of about 0.75"], "method": "The Kubo–Greenwood formula, summed by our own script on the levels and velocities of plane-wave PAW DFT in VASP 6.6.1, in r²SCAN, PBEsol and LDA, all on structures that PBEsol relaxed at 400 eV on 2×2×2 k-points. Each method has one self-consistent run on each cell, on 8 other inequivalent k-points, at 400 eV, with a Gaussian smearing of 0.1 eV and the PBE PAW datasets Al and Pt. The runs have no spin, and no moments were tried. A periodic cell conducts perfectly by itself, so each one's conductivity, as a mean over directions, was summed with an added scattering rate η of 0.1 to 0.5 eV (a Lorentzian's half width), and fitted to 1/(ρ + aη) + cη. The result is the cells' mean ρ, and the extrapolation is our own. The atoms are at rest, so it leaves out phonons, as well as grain boundaries, surfaces, spin–orbit coupling and localisation beyond the cell.", "structures found by": "Three supercells of different shapes each had 138 Al and 69 Pt sites. In each, 12 random atoms of each element swapped places. The long-range order is 1 less the shares of each element's sites that hold the other, so that 0 is random. Each cell was shaken and relaxed on the learned potential PET-MAD, and PBEsol then relaxed its atoms and its cell. The disorder is frozen in, and wasn't annealed. We didn't calculate whether the crystal would hold so much, or would hold it in this form, so a real film may instead have other defects, clusters or a second phase.", "our tests": "We compared about 680 of our results with about 3 defects for each 100 sites, in PBEsol, with the dilute limit by another method and program, which they needn't match exactly. In hosts with ample carriers, about 530 defects with no spin gave a median of 0.99 times that limit, with four fifths between 0.78 and 1.22 times, and all between 0.3 and 2.5. Another 70 weak scatterers, whose limit is under 5 µΩ·cm, gave 0.8 to 2.3 times, and 34 that were run with spin 0.2 to 1.9. In semimetals and other hosts with few carriers, 46 gave 0.1 to 3.3 times. That leaves out the cases that we call unresolved and ten whose guests lay in another place, and no larger amount was compared. The functionals share these errors, so their spread is no bound on them.", "lab check": "This method narrowly passed its lab check on crystals. r²SCAN (or PBEsol, for three with moments) was off by a factor of 1.32 on average, where our limit for passing is 1.35, against the measured residual resistivities of 21 crystals with 2 to 26% of vacancies or solutes. It gave 0.6 to 1.3 times the measured value, but 3.5 times for one nitride whose perfect crystal is unstable. It put in the right order all ten pairs that differ only in amount, and whose measured values differ by over 20%. None had interstitials or exchanged atoms, and none was of NiAl, TiN, Ru, Mo, Rh or Ir.", "doubts": ["Spin–orbit coupling, which these values lack, raised the resistivity of a lone defect of their sort by 17% in our other runs."], "results": {"r²SCAN": {"the residual resistivity, in µΩ·cm": 44.2, "the same from each cell alone, µΩ·cm": [45.4, 46.6, 40.7], "the same from η of 0.2 to 0.6 eV, µΩ·cm": 45.7, "the same for the perfect crystal, which should give zero, µΩ·cm": 0.1, "states at the Fermi level, per eV and atom": 0.36, "the perfect crystal's states there": 0.39, "energy over the perfect crystal, eV per atom": 0.216}, "PBEsol": {"the residual resistivity, in µΩ·cm": 42.4, "the same from each cell alone, µΩ·cm": [43.4, 45.0, 38.8], "the same from η of 0.2 to 0.6 eV, µΩ·cm": 43.9, "the same for the perfect crystal, which should give zero, µΩ·cm": 0.2, "states at the Fermi level, per eV and atom": 0.38, "the perfect crystal's states there": 0.41, "energy over the perfect crystal, eV per atom": 0.204}, "LDA": {"the residual resistivity, in µΩ·cm": 42.3, "the same from each cell alone, µΩ·cm": [43.3, 44.9, 38.5], "the same from η of 0.2 to 0.6 eV, µΩ·cm": 43.7, "the same for the perfect crystal, which should give zero, µΩ·cm": 0.2, "states at the Fermi level, per eV and atom": 0.38, "the perfect crystal's states there": 0.41, "energy over the perfect crystal, eV per atom": 0.208}}, "the methods' range, as % of their mean": 4, "each element's rough share of the states at the Fermi level within the atoms' spheres, in r²SCAN, %": {"Al": 28, "Pt": 72}, "the relaxed cells, in PBEsol": {"density, g/cm³": 7.94, "the perfect crystal's density, g/cm³": 8.07, "swelling over the perfect crystal with as many sites, % by volume (unsure by 0.5 points or more)": 1.7, "the largest principal strain of any cell against the perfect crystal, at equal volumes, % (unsure by up to 2 points)": 0.7, "rms move of the atoms from their sites, Å": 0.19, "shortest and typical distance from an atom of the first element to the nearest of the second, Å": {"Pt–Pt": [2.59, 2.76], "Pt–Al": [2.36, 2.5], "Al–Al": [2.58, 2.72]}}, "the first cell": {"vectors, Å": [[5.935, -8.864, 8.888], [-11.859, -8.909, -3.015], [8.864, -8.925, -11.887]], "atoms, Å": [["Al", 1.38, -16.29, -10.51], ["Al", 4.39, -13.3, -7.34], ["Al", 4.38, -13.28, -10.72], ["Al", 7.35, -10.28, -7.39], ["Al", 2.93, -14.85, -12.14], ["Al", 7.42, -10.32, -10.3], ["Al", -1.5, -16.19, -10.48], ["Al", 1.38, -19.37, -7.44], ["Al", 4.34, -16.37, -4.44], ["Al", 4.46, -16.29, -7.36], ["Al", 7.3, -13.23, -4.46], ["Al", 2.95, -17.77, -8.98], ["Al", 7.33, -13.2, -7.35], ["Al", -1.55, -19.27, -7.52], ["Al", 5.89, -14.73, -9.01], ["Al", -1.52, -19.21, -10.4], ["Al", 1.43, -16.26, -7.39], ["Al", 4.38, -19.27, -4.49], ["Al", 7.52, -16.29, -1.55], ["Al", 7.38, -16.28, -4.44], ["Al", 10.28, -13.36, -1.59], ["Al", 10.29, -13.29, -4.48], ["Al", 1.45, -19.25, -4.54], ["Al", 7.44, -19.14, -1.72], ["Al", 4.33, -7.43, -7.4], ["Al", 10.37, -16.25, -1.49], ["Al", 1.36, -22.27, -4.49], ["Al", 4.52, -19.5, -1.54], ["Al", 1.27, -10.35, -7.46], ["Al", -1.48, -16.3, -7.51], ["Al", 1.48, -13.41, -4.45], ["Al", 1.46, -13.41, -7.38], ["Al", 4.32, -10.37, -4.48], ["Al", 4.38, -10.31, -7.42], ["Al", -4.43, -16.28, -7.5], ["Al", 2.89, -11.91, -9.02], ["Al", -4.51, -16.19, -10.46], ["Al", -1.44, -13.29, -7.54], ["Al", 1.46, -16.35, -4.49], ["Al", 4.16, -13.4, -1.24], ["Al", 4.35, -13.28, -4.52], ["Al", 7.28, -10.56, -1.42], ["Al", 7.43, -10.35, -4.55], ["Al", -1.47, -16.3, -4.59], ["Al", 1.51, -19.56, -1.71], ["Al", 4.43, -16.42, 1.37], ["Al", 4.24, -16.34, -1.43], ["Al", 7.31, -13.43, 1.54], ["Al", 7.39, -13.3, -1.39], ["Al", -1.53, -19.38, -1.5], ["Al", 5.78, -14.77, -2.88], ["Al", -1.52, -19.29, -4.65], ["Al", 1.46, -16.31, -1.59], ["Al", 7.37, -16.32, 1.36], ["Al", -7.5, -13.24, -7.46], ["Al", 10.46, -13.39, 1.4], ["Al", -4.13, -10.66, -7.43], ["Al", -4.52, -13.45, -7.56], ["Al", -1.35, -10.52, -4.35], ["Al", 1.44, -7.32, -4.45], ["Al", -1.49, -13.4, -4.47], ["Al", 1.53, -10.35, -1.41], ["Al", 1.49, -10.44, -4.41], ["Al", 4.41, -7.3, -1.42], ["Al", 4.29, -7.43, -4.46], ["Al", -4.41, -13.3, -4.54], ["Al", -1.49, -16.34, -1.53], ["Al", 0.87, -12.66, 2.21], ["Al", -3.05, -17.84, -3.05], ["Al", 1.37, -13.33, -1.68], ["Al", 4.22, -10.48, 1.65], ["Al", 4.37, -10.44, -1.39], ["Al", -4.52, -16.32, -1.45], ["Al", -4.44, -16.15, -4.53], ["Al", -1.5, -13.38, -1.46], ["Al", 5.93, -8.9, -2.92], ["Al", 1.51, -16.81, 1.86], ["Al", 4.74, -13.38, 4.54], ["Al", 0.12, -17.99, -0.03], ["Al", 4.3, -13.34, 1.66], ["Al", 7.6, -10.44, 4.44], ["Al", 2.24, -14.67, 0.49], ["Al", 7.22, -10.48, 1.51], ["Al", -1.61, -16.49, 1.35], ["Al", -7.44, -10.45, -4.81], ["Al", -4.33, -10.38, -4.55], ["Al", -1.38, -7.36, -1.52], ["Al", -1.64, -7.51, -4.4], ["Al", 1.58, -4.45, -1.33], ["Al", -4.39, -13.42, -1.55], ["Al", -1.43, -10.49, 1.42], ["Al", -1.44, -10.38, -1.53], ["Al", 1.51, -7.46, 1.62], ["Al", 1.52, -7.43, -1.49], ["Al", -7.49, -13.38, -1.62], ["Al", -7.32, -13.33, -4.54], ["Al", -4.35, -10.44, -1.52], ["Al", 1.97, -9.67, 3.82], ["Al", 4.37, -7.44, 4.49], ["Al", 4.53, -7.43, 1.5], ["Al", -4.28, -13.44, 1.55], ["Al", -1.34, -16.17, 4.25], ["Al", 4.57, -10.4, 7.48], ["Al", 4.64, -10.44, 4.58], ["Al", -4.41, -16.22, 4.45], ["Al", -4.56, -16.34, 1.46], ["Al", -1.43, -13.37, 4.07], ["Al", -10.35, -10.32, -4.41], ["Al", -7.56, -7.44, -1.61], ["Al", -7.46, -10.38, -1.47], ["Al", 4.47, -16.32, -10.58], ["Al", -4.26, -7.4, -1.74], ["Al", -1.12, -4.36, 1.47], ["Al", -5.96, -8.96, -3.04], ["Al", -1.47, -4.45, -1.42], ["Al", -10.35, -10.5, -1.5], ["Al", -4.33, -10.34, 1.43], ["Al", 7.51, -16.31, -7.38], ["Al", -5.9, -11.9, 0.02], ["Al", -1.48, -7.45, 1.36], ["Al", 10.33, -13.47, -7.53], ["Al", 1.34, -19.31, -10.44], ["Al", 4.36, -22.24, -7.43], ["Al", 7.6, -19.14, -4.65], ["Al", -1.63, -10.28, 4.43], ["Al", 10.38, -16.27, -4.72], ["Al", 1.42, -22.28, -7.48], ["Al", -7.45, -13.42, 1.52], ["Al", 4.39, -19.29, -7.31], ["Al", 7.61, -22.01, -4.88], ["Al", 4.51, -10.3, -10.4], ["Al", 10.51, -19.36, -4.27], ["Al", 13.28, -16.3, -1.55], ["Al", 0.63, -11.52, 5.44], ["Al", 13.33, -16.36, -4.47], ["Al", 4.52, -22.24, -4.49], ["Al", -1.46, -16.29, -13.47], ["Al", 1.22, -13.36, -10.56], ["Pt", -0.06, -17.81, -11.93], ["Pt", 6.11, -11.87, -11.73], ["Pt", -0.07, -20.8, -8.99], ["Pt", 8.83, -11.75, -8.74], ["Pt", 2.88, -20.81, -5.95], ["Pt", 5.89, -17.73, -5.91], ["Pt", 8.71, -14.69, -5.89], ["Pt", 6.15, -20.62, -3.31], ["Pt", 1.3, -22.38, -1.69], ["Pt", 9.01, -17.7, -3.08], ["Pt", 11.78, -14.85, -3.06], ["Pt", -1.38, -13.37, -10.68], ["Pt", -3.0, -14.95, -12.12], ["Pt", -2.99, -17.7, -9.0], ["Pt", 0.05, -14.86, -8.9], ["Pt", 5.88, -8.84, -8.86], ["Pt", -0.03, -17.8, -6.03], ["Pt", 2.96, -14.85, -5.94], ["Pt", 5.83, -11.76, -5.94], ["Pt", -0.16, -20.69, -3.19], ["Pt", 2.92, -17.87, -2.94], ["Pt", 8.79, -11.83, -2.99], ["Pt", 5.97, -17.7, -0.25], ["Pt", 8.87, -14.8, -0.01], ["Pt", -6.09, -14.94, -8.84], ["Pt", -1.38, -10.63, -7.73], ["Pt", -3.08, -12.1, -9.07], ["Pt", -2.94, -14.79, -6.05], ["Pt", 0.06, -11.95, -5.87], ["Pt", 2.82, -8.92, -5.96], ["Pt", -0.06, -14.91, -3.02], ["Pt", 2.98, -11.89, -2.94], ["Pt", 5.75, -11.96, 0.09], ["Pt", 1.42, -4.56, -4.51], ["Pt", 5.79, -15.0, 2.85], ["Pt", -1.51, -19.17, 1.29], ["Pt", -4.5, -7.63, -4.4], ["Pt", 8.84, -11.95, 2.77], ["Pt", -5.83, -11.91, -6.03], ["Pt", -2.64, -9.17, -5.97], ["Pt", -5.9, -14.8, -3.01], ["Pt", -2.96, -11.91, -2.98], ["Pt", 0.05, -8.89, -2.97], ["Pt", 3.0, -5.92, -2.9], ["Pt", -1.6, -13.21, 1.44], ["Pt", -3.0, -14.95, -0.07], ["Pt", 1.55, -10.38, 1.49], ["Pt", 0.05, -11.89, -0.19], ["Pt", 3.05, -8.79, -0.03], ["Pt", -4.61, -4.28, -1.55], ["Pt", -3.06, -17.68, 3.01], ["Pt", 1.03, -13.68, 4.56], ["Pt", 0.06, -15.05, 2.45], ["Pt", 3.04, -11.97, 3.38], ["Pt", 5.91, -8.95, 3.0], ["Pt", 6.07, -11.82, 6.08], ["Pt", -8.74, -11.76, -3.12], ["Pt", -2.78, -5.84, -2.98], ["Pt", -2.93, -8.89, -0.11], ["Pt", 1.52, -4.32, 1.53], ["Pt", 0.08, -6.02, 0.0], ["Pt", -5.95, -14.83, 2.95], ["Pt", -3.1, -11.73, 3.07], ["Pt", 1.46, -7.31, 4.49], ["Pt", -0.25, -8.89, 2.92], ["Pt", 3.14, -5.93, 2.93], ["Pt", -2.83, -14.69, 5.79], ["Pt", 3.06, -9.05, 6.01], ["Pt", -2.95, -17.82, -14.84]]}, "run_times": ["relaxations with the learned potential PET-MAD, and not DFT, 4 runs (207 atoms): 24 to 69 s each on 4 vCPUs (Intel Xeon).", "PBEsol relaxation, in VASP, 4 runs (207 atoms): 331 to 2,749 s each on 32 vCPUs (AMD EPYC, Intel Xeon).", "r²SCAN single point with optical matrix elements, in VASP, 6 runs (207 atoms): 1,769 to 2,455 s each on 32 vCPUs (AMD EPYC, Intel Xeon).", "PBEsol single point with optical matrix elements, in VASP, 6 runs (207 atoms): 862 to 1,652 s each on 32 vCPUs (AMD EPYC, Intel Xeon).", "LDA single point with optical matrix elements, in VASP, 6 runs (207 atoms): 778 to 2,671 s each on 32 vCPUs (AMD EPYC)."]}